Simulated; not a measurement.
{"material": "amorphous SiO₂/largely crystalline HfO₂ with an oxide layer of 75% P and 25% Al", "family": "dipole layers between amorphous silica and largely crystalline hafnia", "design": {"dopant": "P", "codopant": "Al", "share": 25}, "added_cations_1e14_per_cm2": {"Al": 1.81, "P": 5.44}, "method": "Learned potentials made this structure. NEP89 quenched the two films, and PET-MAD relaxed them, and then, with every mass set to 25 u, melted the middle of the stack at 5000 K, held it at 3200 K for 4.5 ps, cooled it to 1400 K in 9 ps and then to 100 K, and relaxed it. r²SCAN at 500 eV (PAW, Γ point, dipole correction) then relaxed it for up to 12 steps, towards 0.12 eV/Å. Atoms tagged 0 stayed where the potentials put them, and those tagged 2 moved as one body. The undoped stacks' and crystalline oxides' values were calculated beforehand in the DFT code, with the same PAW files. A threshold shift is the vacuum step of a blank, which is the same stack with a layer of HfO₂, less this stack's. In trials with P alone, no chain of bonds joined the silica to the hafnia in 3 of 16 cells. The shift of such a cell is that of two separate faces with the oxide between them, and not of a bonded gate stack.", "check_against_measurements": "This method missed its check: for six elements, differences between mean shifts were 0.32 V off, where 0.25 was allowed and predicting no change gives 0.44. That supports a large change's direction, and not its size. The other quantities are unchecked. Measured with Al alone, in other stacks: +40 mV for each 10¹⁴/cm² (Suarez-Segovia et al., IEEE Electron Device Letters), and +0.12 V for 0.56 nm of its oxide (Zheng et al., IEEE Transactions on Electron Devices, 2022). No measured shift was compared for P.", "limits": "There is no silicon channel, gate metal or fixed charge, and the layer was put at the interface by hand. The potentials have no explicit long-range electrostatics. PET-MAD's energies favour large dipoles more than r²SCAN's do, so it probably exaggerates differences between layers. The slab's free faces can set its gap. The melt's height is fixed by an assumed volume for each oxide, which the added thickness mostly repeats.", "note": "This is one small glass. Its step scatters from glass to glass by 0.6 to 1.2 V, depending on the layer, so only the mean of many is a prediction. A state's shares are as the DFT code divides it among the atoms, and another division would give other shares.", "zero_of_the_shifts": "The blank only adds HfO₂ to HfO₂, which should shift nothing, yet its vacuum step lies 0.26 ± 0.05 V from that of the stack with no layer, for an unknown cause. So the zero of these shifts is unsure by about that much, and those from the blank were mostly more negative than the measured ones.", "threshold_shift_of_all_cells_V": {"mean": -0.291, "standard_error": 0.093, "cells": 126, "mean_from_the_stack_with_no_layer": -0.027}, "r2SCAN": {"vacuum_step_hafnia_less_silica_eV": -1.389, "slab_gap_eV": 3.241, "highest_filled_state_shares": {"O": 0.94, "Si": 0.0, "Hf": 0.01, "P": 0.05, "Al": 0.0}, "lowest_empty_state_shares": {"O": 0.46, "Si": 0.0, "Hf": 0.54, "P": 0.0, "Al": 0.0}, "threshold_shift_V": -0.255, "largest_force_left_eV_per_angstrom": 0.113, "dopants": {"Al": {"effective_coordination_number": 3.97, "oxygen_bond_angstrom": 1.767, "share_of_its_oxygens_on_Si": 0.12, "share_of_its_oxygens_on_Hf": 0.5}, "P": {"effective_coordination_number": 3.89, "oxygen_bond_angstrom": 1.534, "share_of_its_oxygens_on_Si": 0.14, "share_of_its_oxygens_on_Hf": 0.55}}, "Si_O_Si_bridges": 46, "oxygens_on_one_Si": 4, "O_O_bonds": 0}, "structure_from_the_learned_potentials": {"cell_angstrom": [10.5, 10.5, 30.0], "elements": "O O O O O O Si Si Si O O O Si O Si Si Si Si O O O O O Si O O O Si O O Si O O O Si O O O Si O O Si O O O O O Si Si O Si O O O O O Si O O Si O Si O Si Si Si O O Si O O O O Hf Hf O Hf Hf O O Hf O O O Hf O O O O O O O Hf O Hf O O O O O Hf Hf O O O Hf Hf Hf O Hf O Hf O O O Hf O Hf O O O O O Hf O O O O O Hf O O Hf O Hf O O O Hf O O Hf Hf O O O O O O O P O O P P O O O P O O O O P O O O Al Al P", "tags": "11001100000011010001100001110101101101101100000100001011100001010101011112222112122221212122212121222122211211112112121221211112221211111111221211111111111111111111111111", "positions_angstrom": [[2.126, 7.323, 12.999], [3.874, 5.421, 11.159], [2.245, 6.961, 6.059], [9.739, 0.756, 5.272], [0.432, 1.337, 11.021], [7.372, 10.278, 10.026], [4.377, 3.445, 6.84], [8.325, 4.834, 6.621], [2.793, 5.748, 6.987], [3.972, 4.904, 6.208], [1.731, 2.239, 8.91], [9.006, 8.667, 5.6], [5.01, 10.389, 12.163], [4.006, 9.209, 12.651], [6.05, 4.673, 8.848], [7.733, 0.292, 11.54], [5.438, 9.182, 6.676], [8.047, 7.608, 6.397], [8.058, 1.578, 7.043], [2.747, 2.466, 11.302], [3.251, 7.796, 10.577], [2.16, 9.079, 7.81], [0.265, 2.458, 6.849], [9.608, 6.411, 8.632], [4.755, 3.789, 8.4], [6.991, 3.874, 9.896], [4.699, 6.197, 13.649], [0.225, 10.263, 11.25], [3.973, 8.956, 6.001], [8.715, 4.18, 11.912], [6.451, 1.424, 6.921], [7.521, 1.921, 11.628], [3.772, 3.795, 13.261], [10.213, 9.863, 7.479], [9.979, 4.91, 11.237], [0.558, 3.898, 10.606], [1.187, 9.284, 5.402], [5.543, 6.12, 9.445], [3.372, 2.325, 12.79], [9.506, 5.06, 7.733], [9.444, 5.993, 10.168], [4.631, 4.995, 12.589], [5.422, 9.258, 8.32], [1.712, 4.614, 7.459], [3.032, 2.526, 6.726], [6.487, 8.022, 6.27], [5.645, 2.652, 6.209], [3.968, 6.463, 9.861], [9.346, 2.083, 6.183], [3.34, 6.514, 8.3], [2.411, 8.58, 6.274], [6.914, 4.845, 7.467], [6.583, 10.112, 12.489], [8.411, 7.38, 8.006], [0.274, 9.455, 9.875], [9.224, 10.223, 11.908], [1.384, 2.503, 10.464], [0.404, 7.352, 8.403], [8.251, 6.157, 5.684], [1.647, 2.975, 7.481], [6.047, 0.08, 6.117], [2.725, 8.481, 11.982], [5.942, 1.275, 8.454], [7.274, 3.53, 11.457], [10.173, 9.781, 5.858], [5.894, 10.426, 9.34], [8.738, 3.546, 5.699], [4.824, 10.498, 10.544], [0.667, 8.96, 8.423], [6.093, 4.275, 12.278], [1.496, 9.562, 12.002], [4.636, 1.328, 12.771], [4.67, 8.677, 15.599], [2.074, 4.342, 23.195], [9.072, 4.336, 23.202], [0.323, 0.201, 22.904], [0.328, 6.926, 24.297], [7.912, 4.884, 19.868], [4.386, 4.662, 19.03], [7.326, 5.451, 22.917], [8.837, 1.269, 18.64], [7.326, 0.202, 22.911], [5.577, 5.782, 24.728], [0.307, 2.922, 22.713], [3.824, 1.673, 24.297], [8.944, 8.961, 20.879], [2.073, 0.533, 24.714], [3.798, 10.158, 18.387], [5.571, 2.97, 24.681], [6.15, 8.418, 18.409], [2.083, 8.226, 24.66], [3.842, 8.175, 22.708], [0.319, 1.674, 24.296], [0.901, 7.658, 19.177], [3.832, 6.928, 24.296], [8.988, 6.659, 16.261], [9.078, 8.223, 24.674], [4.067, 6.403, 16.767], [2.078, 5.786, 24.72], [2.066, 2.972, 24.663], [5.578, 9.587, 23.192], [0.26, 9.214, 20.098], [9.074, 0.528, 24.721], [3.827, 0.202, 22.902], [5.582, 8.224, 24.671], [7.022, 8.681, 20.272], [5.239, 9.725, 17.083], [5.577, 4.337, 23.204], [1.286, 0.316, 15.555], [3.858, 3.464, 20.476], [2.052, 4.195, 21.079], [5.209, 6.395, 18.495], [5.569, 0.527, 24.719], [7.381, 0.304, 19.709], [5.828, 3.922, 21.1], [7.322, 1.674, 24.304], [5.428, 9.588, 21.054], [9.073, 9.587, 23.194], [10.278, 10.119, 18.345], [9.081, 5.78, 24.726], [3.832, 2.923, 22.715], [1.997, 9.708, 21.001], [3.83, 5.45, 22.912], [3.672, 0.037, 20.259], [7.105, 5.494, 17.549], [4.928, 1.668, 20.325], [7.41, 2.446, 17.045], [9.065, 2.971, 24.679], [7.32, 2.92, 22.718], [2.076, 9.591, 23.188], [9.891, 1.143, 20.405], [0.324, 5.448, 22.911], [2.198, 6.748, 17.998], [2.42, 1.808, 20.229], [0.635, 2.686, 20.686], [9.237, 4.241, 21.129], [9.502, 5.342, 18.717], [9.605, 1.373, 16.726], [8.98, 2.848, 15.469], [3.639, 7.299, 19.203], [0.322, 8.173, 22.711], [7.33, 6.927, 24.303], [6.773, 1.921, 20.917], [7.332, 8.172, 22.713], [9.656, 9.004, 15.826], [7.697, 2.883, 19.488], [1.415, 4.919, 18.182], [10.074, 4.162, 16.603], [7.486, 1.558, 14.805], [7.89, 4.639, 15.247], [1.056, 6.34, 13.55], [1.547, 5.369, 14.508], [7.259, 10.481, 16.89], [1.468, 1.798, 15.065], [7.589, 5.833, 16.126], [6.825, 6.584, 20.07], [6.61, 6.792, 15.506], [10.415, 3.027, 18.773], [10.494, 4.393, 18.023], [10.375, 7.286, 14.195], [2.302, 1.6, 13.753], [0.926, 7.358, 16.455], [2.039, 2.691, 16.073], [10.131, 7.581, 15.719], [0.277, 5.827, 12.321], [0.077, 2.281, 14.454], [5.301, 1.142, 16.16], [10.477, 10.369, 16.595], [4.831, 6.972, 15.217], [6.816, 1.302, 16.173]]}, "structure_after_r2SCAN": {"cell_angstrom": [10.5, 10.5, 30.0], "elements": "O O O O O O Si Si Si O O O Si O Si Si Si Si O O O O O Si O O O Si O O Si O O O Si O O O Si O O Si O O O O O Si Si O Si O O O O O Si O O Si O Si O Si Si Si O O Si O O O O Hf Hf O Hf Hf O O Hf O O O Hf O O O O O O O Hf O Hf O O O O O Hf Hf O O O Hf Hf Hf O Hf O Hf O O O Hf O Hf O O O O O Hf O O O O O Hf O O Hf O Hf O O O Hf O O Hf Hf O O O O O O O P O O P P O O O P O O O O P O O O Al Al P", "tags": "11001100000011010001100001110101101101101100000100001011100001010101011112222112122221212122212121222122211211112112121221211112221211111111221211111111111111111111111111", "positions_angstrom": [[2.159, 7.267, 12.955], [3.857, 5.361, 11.08], [2.245, 6.961, 6.059], [9.739, 0.756, 5.272], [0.499, 1.303, 11.058], [7.376, 10.271, 10.016], [4.377, 3.445, 6.84], [8.325, 4.834, 6.621], [2.793, 5.748, 6.987], [3.972, 4.904, 6.208], [1.731, 2.239, 8.91], [9.006, 8.667, 5.6], [5.016, 10.395, 12.152], [4.005, 9.224, 12.649], [6.05, 4.673, 8.848], [7.741, 0.282, 11.528], [5.438, 9.182, 6.676], [8.047, 7.608, 6.397], [8.058, 1.578, 7.043], [2.765, 2.543, 11.266], [3.296, 7.784, 10.577], [2.16, 9.079, 7.81], [0.265, 2.458, 6.849], [9.608, 6.411, 8.632], [4.755, 3.789, 8.4], [7.013, 3.863, 9.865], [4.7, 6.247, 13.481], [0.239, 10.238, 11.261], [3.973, 8.956, 6.001], [8.717, 4.182, 11.896], [6.451, 1.424, 6.921], [7.538, 1.915, 11.612], [3.796, 3.814, 13.247], [10.213, 9.863, 7.479], [9.99, 4.871, 11.197], [0.479, 3.832, 10.487], [1.187, 9.284, 5.402], [5.561, 6.127, 9.437], [3.4, 2.355, 12.743], [9.506, 5.06, 7.733], [9.47, 6.012, 10.18], [4.636, 4.987, 12.507], [5.422, 9.258, 8.32], [1.712, 4.614, 7.459], [3.032, 2.526, 6.726], [6.487, 8.022, 6.27], [5.645, 2.652, 6.209], [3.982, 6.455, 9.84], [9.346, 2.083, 6.183], [3.34, 6.514, 8.3], [2.411, 8.58, 6.274], [6.914, 4.845, 7.467], [6.586, 10.113, 12.476], [8.411, 7.38, 8.006], [0.272, 9.459, 9.869], [9.231, 10.22, 11.903], [1.386, 2.49, 10.453], [0.404, 7.352, 8.403], [8.251, 6.157, 5.684], [1.647, 2.975, 7.481], [6.047, 0.08, 6.117], [2.748, 8.457, 11.977], [5.942, 1.275, 8.454], [7.288, 3.521, 11.425], [10.173, 9.781, 5.858], [5.899, 10.424, 9.335], [8.738, 3.546, 5.699], [4.827, 10.489, 10.534], [0.667, 8.96, 8.423], [6.093, 4.256, 12.224], [1.49, 9.5, 12.0], [4.661, 1.355, 12.721], [4.826, 8.681, 15.496], [2.243, 3.887, 23.075], [9.24, 3.88, 23.081], [0.491, -0.255, 22.783], [0.496, 6.47, 24.176], [7.792, 4.447, 20.184], [4.631, 4.274, 18.837], [7.494, 4.996, 22.796], [8.903, 1.08, 18.422], [7.494, -0.253, 22.79], [5.745, 5.326, 24.607], [0.475, 2.467, 22.592], [3.992, 1.217, 24.176], [9.116, 8.612, 20.759], [2.241, 0.077, 24.593], [3.861, 9.79, 18.326], [5.74, 2.515, 24.56], [6.269, 8.189, 18.278], [2.251, 7.77, 24.539], [4.01, 7.719, 22.588], [0.487, 1.218, 24.175], [1.04, 7.72, 18.896], [4.001, 6.472, 24.175], [9.028, 6.609, 16.094], [9.247, 7.767, 24.553], [4.176, 6.344, 16.556], [2.247, 5.33, 24.599], [2.234, 2.517, 24.542], [5.746, 9.132, 23.071], [0.316, 9.196, 19.906], [9.243, 0.072, 24.601], [3.995, -0.253, 22.781], [5.751, 7.768, 24.551], [7.183, 8.306, 20.113], [5.369, 9.594, 17.056], [5.746, 3.881, 23.084], [1.222, 0.22, 15.3], [4.022, 3.122, 20.283], [2.234, 3.834, 20.946], [5.282, 6.087, 18.288], [5.737, 0.072, 24.599], [7.624, -0.083, 19.616], [5.968, 3.596, 21.011], [7.49, 1.218, 24.183], [5.644, 9.315, 20.934], [9.242, 9.131, 23.074], [10.21, 9.925, 18.058], [9.249, 5.325, 24.605], [4.0, 2.468, 22.594], [2.111, 9.393, 20.895], [3.998, 4.994, 22.791], [3.764, -0.274, 20.183], [6.989, 5.48, 17.092], [5.082, 1.331, 20.121], [7.477, 2.498, 17.026], [9.233, 2.515, 24.559], [7.488, 2.465, 22.598], [2.244, 9.136, 23.068], [10.178, 0.787, 20.166], [0.492, 4.993, 22.79], [2.2, 6.666, 17.78], [2.568, 1.495, 20.06], [0.755, 2.436, 20.524], [9.434, 3.828, 21.054], [9.167, 5.012, 18.732], [9.624, 1.301, 16.522], [8.993, 2.841, 15.315], [3.655, 6.868, 19.054], [0.49, 7.718, 22.59], [7.498, 6.472, 24.182], [6.881, 1.302, 20.846], [7.5, 7.716, 22.593], [9.538, 8.972, 15.481], [7.804, 2.467, 19.58], [1.162, 4.987, 18.169], [9.968, 4.082, 16.565], [7.415, 1.557, 14.809], [8.003, 4.644, 14.908], [1.111, 6.265, 13.5], [1.596, 5.378, 14.541], [7.361, 10.544, 16.962], [1.446, 1.731, 14.955], [7.617, 5.84, 15.766], [6.838, 6.255, 19.917], [6.76, 6.843, 15.039], [10.446, 2.866, 18.663], [10.31, 4.29, 18.015], [10.351, 7.172, 13.998], [2.333, 1.609, 13.675], [0.906, 7.492, 16.251], [1.984, 2.533, 16.052], [10.106, 7.575, 15.503], [0.452, 5.629, 12.265], [0.098, 2.293, 14.308], [5.336, 1.103, 16.289], [10.416, 10.255, 16.33], [4.946, 6.99, 15.043], [6.832, 1.343, 16.217]]}, "run_times": ["melt and quench of 2 cells with the learned potential PET-MAD, 64 runs (170 atoms): 2,314 to 6,516 s each on 4 vCPUs (AMD EPYC, Intel Xeon).", "r²SCAN relaxation, 128 runs (170 atoms): 113 to 1,440 s each on 16 vCPUs (AMD EPYC, Intel Xeon).", "HSE06 single point, 3 runs (170 atoms): 576 to 967 s each on 16 vCPUs (AMD EPYC, Intel Xeon)."]}